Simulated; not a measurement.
{"formula": "Rb3MnH5", "space_group": "I4/mcm", "property": "infrared spectrum", "method": {"name": "r²SCAN, from the harmonic vibrations at Γ and the Born charges, with those charges from Berry phases, and with the electronic permittivity in HSE06", "program": "dft", "known_error": "In our tests of r²SCAN on 200 measured infrared and Raman lines of 41 crystals, half of the frequencies were within 1.6% and nine in ten within 7%, soft ones worst, but no intensity was compared with a measurement; none of those tests was on a magnet."}, "notes": ["In our tests HSE06's electronic permittivity was 5% below the measured one in MnO, and 7 to 25% below PBEsol+U's in four oxides.", "By symmetry, the optical modes are 3A1g + 2B1g + 4B2g + 6Eg, seen in Raman spectra alone; 5A2u + 8Eu, seen in infrared spectra alone; and 2A1u + 3A2g + 3B1u + B2u, seen in neither.", "Only a few kinds of bond are examined in naming a mode's motion, so it may also stretch others.", "The lines are at their harmonic, transverse frequencies. Stability away from Γ wasn't calculated. Intensities are areas, averaged over directions and for a mole of the formula as it's written. A relative one has the largest as 100, and is null where symmetry forbids the line. Brackets give the direction of the field that is absorbed. Only the main shares of the kinetic energy are given.", "The remaining notes are on the crystal's structure and ground state.", "r²SCAN can choose the wrong magnetic order, or give one to a crystal that really has none."], "caution": "Some of these results are doubtful; see the notes after them.", "values": {"infrared_active_lines": 13, "strongest_line_cm-1": 475, "its_intensity_km_per_mol": 2838, "total_intensity_km_per_mol": 10272, "highest_polar_longitudinal_frequency_cm-1": 1415, "lines": [{"frequency_cm-1": 38, "symmetry": "Eg", "relative_intensity": null, "raman_active": true, "kinetic_energy": "Rb 94%"}, {"frequency_cm-1": 51, "symmetry": "Eu (⊥ c)", "relative_intensity": 0, "raman_active": false, "kinetic_energy": "Rb 98%"}, {"frequency_cm-1": 55, "symmetry": "Eg", "relative_intensity": null, "raman_active": true, "kinetic_energy": "Rb 75%, Mn 24%"}, {"frequency_cm-1": 57, "symmetry": "A2g", "relative_intensity": null, "raman_active": false, "kinetic_energy": "Rb 100%"}, {"frequency_cm-1": 64, "symmetry": "B1g", "relative_intensity": null, "raman_active": true, "kinetic_energy": "Rb 100%"}, {"frequency_cm-1": 66, "symmetry": "B1u", "relative_intensity": null, "raman_active": false, "kinetic_energy": "Rb 100%"}, {"frequency_cm-1": 68, "symmetry": "A1g", "relative_intensity": null, "raman_active": true, "kinetic_energy": "Rb 100%"}, {"frequency_cm-1": 77, "symmetry": "B2g", "relative_intensity": null, "raman_active": true, "kinetic_energy": "Rb 77%, Mn 22%"}, {"frequency_cm-1": 77, "symmetry": "A2u (∥ c)", "relative_intensity": 0, "raman_active": false, "kinetic_energy": "Rb 91%"}, {"frequency_cm-1": 80, "symmetry": "Eu (⊥ c)", "relative_intensity": 0, "raman_active": false, "kinetic_energy": "Rb 89%"}, {"frequency_cm-1": 93, "symmetry": "A2g", "relative_intensity": null, "raman_active": false, "kinetic_energy": "Rb 99%"}, {"frequency_cm-1": 100, "symmetry": "Eu (⊥ c)", "relative_intensity": 5, "raman_active": false, "kinetic_energy": "Mn 65%, Rb 32%", "motion": "shifts MnH₄ groups"}, {"frequency_cm-1": 102, "symmetry": "Eg", "relative_intensity": null, "raman_active": true, "kinetic_energy": "Mn 66%, Rb 31%", "motion": "shifts MnH₄ groups"}, {"frequency_cm-1": 117, "symmetry": "A2u (∥ c)", "relative_intensity": 4, "raman_active": false, "kinetic_energy": "Mn 68%, Rb 27%", "motion": "shifts MnH₄ groups"}, {"frequency_cm-1": 125, "symmetry": "B2g", "relative_intensity": null, "raman_active": true, "kinetic_energy": "Mn 74%, Rb 23%", "motion": "shifts MnH₄ groups"}, {"frequency_cm-1": 242, "symmetry": "Eu (⊥ c)", "relative_intensity": 0, "raman_active": false, "kinetic_energy": "H 100%", "motion": "turns MnH₄ groups"}, {"frequency_cm-1": 256, "symmetry": "B2u", "relative_intensity": null, "raman_active": false, "kinetic_energy": "H 100%", "motion": "turns MnH₄ groups"}, {"frequency_cm-1": 280, "symmetry": "A2g", "relative_intensity": null, "raman_active": false, "kinetic_energy": "H 99%", "motion": "turns MnH₄ groups"}, {"frequency_cm-1": 305, "symmetry": "Eg", "relative_intensity": null, "raman_active": true, "kinetic_energy": "H 99%", "motion": "turns MnH₄ groups"}, {"frequency_cm-1": 472, "symmetry": "A2u (∥ c)", "relative_intensity": 74, "raman_active": false, "kinetic_energy": "H 97%"}, {"frequency_cm-1": 475, "symmetry": "Eu (⊥ c)", "relative_intensity": 100, "raman_active": false, "kinetic_energy": "H 96%", "motion": "bends MnH₄ groups"}, {"frequency_cm-1": 481, "symmetry": "A1u", "relative_intensity": null, "raman_active": false, "kinetic_energy": "H 100%", "motion": "bends MnH₄ groups"}, {"frequency_cm-1": 502, "symmetry": "A2u (∥ c)", "relative_intensity": 0, "raman_active": false, "kinetic_energy": "H 98%", "motion": "bends MnH₄ groups"}, {"frequency_cm-1": 514, "symmetry": "Eg", "relative_intensity": null, "raman_active": true, "kinetic_energy": "H 97%", "motion": "bends MnH₄ groups"}, {"frequency_cm-1": 522, "symmetry": "B1g", "relative_intensity": null, "raman_active": true, "kinetic_energy": "H 100%", "motion": "bends MnH₄ groups"}, {"frequency_cm-1": 540, "symmetry": "B1u", "relative_intensity": null, "raman_active": false, "kinetic_energy": "H 100%", "motion": "bends MnH₄ groups"}, {"frequency_cm-1": 566, "symmetry": "B2g", "relative_intensity": null, "raman_active": true, "kinetic_energy": "H 97%", "motion": "bends MnH₄ groups"}, {"frequency_cm-1": 602, "symmetry": "Eu (⊥ c)", "relative_intensity": 44, "raman_active": false, "kinetic_energy": "H 100%"}, {"frequency_cm-1": 616, "symmetry": "A1g", "relative_intensity": null, "raman_active": true, "kinetic_energy": "H 100%", "motion": "bends MnH₄ groups"}, {"frequency_cm-1": 642, "symmetry": "A1u", "relative_intensity": null, "raman_active": false, "kinetic_energy": "H 100%"}, {"frequency_cm-1": 681, "symmetry": "Eu (⊥ c)", "relative_intensity": 0, "raman_active": false, "kinetic_energy": "H 100%"}, {"frequency_cm-1": 1357, "symmetry": "Eg", "relative_intensity": null, "raman_active": true, "kinetic_energy": "H 98%", "motion": "stretches Mn–H antisymmetrically"}, {"frequency_cm-1": 1358, "symmetry": "A2u (∥ c)", "relative_intensity": 54, "raman_active": false, "kinetic_energy": "H 98%", "motion": "stretches Mn–H antisymmetrically"}, {"frequency_cm-1": 1362, "symmetry": "B2g", "relative_intensity": null, "raman_active": true, "kinetic_energy": "H 98%", "motion": "stretches Mn–H antisymmetrically"}, {"frequency_cm-1": 1363, "symmetry": "Eu (⊥ c)", "relative_intensity": 80, "raman_active": false, "kinetic_energy": "H 98%", "motion": "stretches Mn–H antisymmetrically"}, {"frequency_cm-1": 1390, "symmetry": "A1g", "relative_intensity": null, "raman_active": true, "kinetic_energy": "H 100%", "motion": "stretches Mn–H symmetrically"}, {"frequency_cm-1": 1398, "symmetry": "B1u", "relative_intensity": null, "raman_active": false, "kinetic_energy": "H 100%", "motion": "stretches Mn–H symmetrically"}]}, "structure": {"cell": {"a": 7.91, "c": 12.045}, "sites": [["Rb", "4a", 0, 0, 0.25], ["Rb", "8h", 0.1814, 0.6814, 0], ["Mn", "4b", 0, 0.5, 0.25], ["H", "4c", 0, 0, 0], ["H", "16l", 0.125, 0.625, 0.3393]], "relaxed_in": "r²SCAN", "starting_structure": "a calculated one from the Materials Project"}, "ground_state": {"method": "r²SCAN", "program": "dft", "energy_above_hull_meV_per_atom": 0, "magnetic_order": "antiferromagnetic"}, "notes_on_the_results": {"notes": ["The second strongest line, at 1363 cm⁻¹, is 80% as strong as the strongest, so a small error could make them change places.", "The Born charges, as means over directions and each element's atoms, are 1.07 for Rb, 0.81 for Mn and −0.80 for H.", "The remaining notes are on the crystal's structure and ground state.", "Without a U, the gap in r²SCAN of a compound with moments on an open d shell can be several times too narrow."]}, "run_times": {"this_property": ["r²SCAN finite-difference Γ-point phonons with their ground state (18 atoms, 75 k-points, spin-polarised): 4.0 min on 16 vCPUs (AMD EPYC).", "r²SCAN single point with Berry-phase polarisation, 2 runs (18 atoms, 4×4×4 k-mesh, spin-polarised): 24 to 30 s each on 4 vCPUs (AMD EPYC).", "r²SCAN single point with Berry-phase polarisation, 12 runs (18 atoms, 4×4×4 k-mesh, spin-polarised): 12 to 17 s each on 16 vCPUs (AMD EPYC), summing to 2.9 min.", "HSE06 single point (18 atoms, 16 k-points, spin-polarised): 29 s on 16 vCPUs (AMD EPYC).", "HSE06 DFPT permittivity and Born charges with their ground state (18 atoms, 16 k-points, further k-points of its own for the field's response, spin-polarised): 2.8 min on 32 vCPUs (AMD EPYC).", "Together these used 3.5 vCPU-hours."]}}